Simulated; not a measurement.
{"formula": "ZrOSCl6", "space_group": "P2_1/c", "property": "dielectric response", "method": {"name": "r²SCAN perturbation theory for the field, and r²SCAN+rVV10 finite displacements for the vibrations, at 0 K", "program": "dft", "known_error": "In our tests against measurements, in r²SCAN, electronic permittivities under 5, in transition metals' compounds, were typically 10% off (4 crystals), but no tested crystal was molecular or hydrogen-bonded."}, "notes": ["The indices and the reflectance, at normal incidence, hold well below the gap and above the vibrations, and the polarisability is by Clausius and Mossotti's relation. A single permittivity is a mean over directions, and the single index and the reflectance follow from the mean electronic permittivity. The principal indices are listed lowest first, and the birefringence is their spread.", "Tensors have x along a and y in the plane of a and b, and a Born tensor is that of the atom at its site's listed position, with a row for each direction of the field. An element's sites are numbered in the structure's order.", "The listed frequencies are harmonic, at Γ and transverse, with each degenerate set given once, and a negative one is imaginary. Stability away from Γ wasn't calculated.", "The remaining notes are on the crystal's structure and ground state.", "A real form can lie above another if it is made at high pressure or temperature. DFT can also misrank two forms, as r²SCAN puts rutile above anatase, and hcp Co above bcc.", "Another structure of this formula may hold other molecules, as an isomer does, and then isn't a form of the same compound.", "In a crystal of molecules, the gap in r²SCAN+rVV10 was typically 35 to 45% narrower than by G₀W₀ in our tests."], "caution": "Some of these results are doubtful; see the notes after them.", "structure": {"cell": {"a": 7.037, "b": 23.563, "c": 6.645, "beta": 115.11}, "sites": [["Zr", "4e", 0.1588, 0.0703, 0.0027], ["O", "4e", 0.1727, 0.5952, 0.7372], ["S", "4e", 0.3394, 0.6297, 0.9042], ["Cl", "4e", 0.0396, 0.5243, 0.2874], ["Cl", "4e", 0.1769, 0.1575, 0.1892], ["Cl", "4e", 0.2236, 0.6561, 0.1254], ["Cl", "4e", 0.2752, 0.1033, 0.7386], ["Cl", "4e", 0.3314, 0.7067, 0.753], ["Cl", "4e", 0.477, 0.0299, 0.256]], "relaxed_in": "r²SCAN+rVV10", "starting_structure": "a measured one from the Crystallography Open Database"}, "values": {"static_permittivity": null, "electronic_permittivity": 2.95, "ionic_permittivity": null, "refractive_index": 1.72, "principal_refractive_indices": [1.674, 1.71, 1.769], "birefringence": 0.095, "reflectance_below_the_gap": 0.07, "electronic_polarisability_Å3_per_formula_unit": 23.5, "static_permittivity_tensor": null, "electronic_permittivity_tensor": [[2.9, 0, -0.15], [0, 2.92, 0], [-0.15, 0, 3.03]], "born_charges_e": [{"site": "Zr", "mean": 4.22, "tensor": [[4.28, 0.1, -0.06], [-0.16, 3.94, -0.42], [0.4, -0.21, 4.46]]}, {"site": "O", "mean": -1.6, "tensor": [[-1.39, -0.41, -0.88], [-1.13, -1.43, -1.38], [-1.28, -0.77, -1.99]]}, {"site": "S", "mean": 2.81, "tensor": [[2.22, 0.27, -0.16], [0.35, 3.03, 0.32], [-0.3, 0.13, 3.17]]}, {"site": "Cl1", "mean": -1.12, "tensor": [[-1.11, 0.6, 0.31], [0.54, -1.43, 0.13], [0.22, 0.19, -0.82]]}, {"site": "Cl2", "mean": -0.97, "tensor": [[-0.64, 0.28, 0.09], [0.21, -1.36, -0.5], [0.08, -0.72, -0.91]]}, {"site": "Cl3", "mean": -0.59, "tensor": [[-0.62, 0.33, 0.45], [0.35, -0.3, -0.28], [0.84, -0.45, -0.87]]}, {"site": "Cl4", "mean": -1.05, "tensor": [[-1.4, -0.4, 0.82], [-0.3, -0.52, 0.32], [0.79, 0.41, -1.23]]}, {"site": "Cl5", "mean": -0.66, "tensor": [[-0.22, -0.44, 0.23], [-0.18, -1.24, 0.63], [0.07, 0.53, -0.51]]}, {"site": "Cl6", "mean": -1.03, "tensor": [[-1.11, 0.34, -0.8], [0.17, -0.68, 0.1], [-0.81, 0.26, -1.31]]}], "infrared_active_frequencies_cm-1": [-9, 10, 25, 38, 40, 61, 62, 66, 72, 79, 80, 80, 83, 86, 91, 96, 100, 109, 112, 125, 126, 131, 133, 134, 135, 151, 155, 202, 202, 220, 225, 233, 233, 270, 277, 306, 307, 350, 351, 355, 359, 361, 369, 370, 375, 441, 447, 478, 490, 1123, 1137], "permittivity_that_each_adds": null, "other_optical_frequencies_cm-1": [32, 32, 36, 39, 42, 46, 54, 63, 64, 66, 74, 76, 79, 82, 86, 91, 98, 98, 108, 108, 111, 112, 119, 120, 131, 132, 148, 148, 153, 153, 203, 204, 224, 224, 226, 226, 279, 279, 306, 307, 344, 344, 358, 358, 370, 370, 376, 376, 440, 454, 490, 491, 1136, 1137], "highest_polar_longitudinal_frequency_cm-1": 1157}, "ground_state": {"method": "r²SCAN+rVV10", "program": "dft", "energy_above_hull_meV_per_atom": 14, "magnetic_order": "none"}, "notes_on_the_results": {"notes": ["The static permittivity is too unsure to count as a result. A polar vibration, at 9i cm⁻¹, is too near zero to tell whether the crystal would distort, since for such a vibration a real frequency under 20 cm⁻¹ can't be told from an imaginary one. From the electrons and the real vibrations alone, the static permittivity would be 4.47 along b, and from 4.44 to 4.92 in the plane of a and c, with a mean of 4.61.", "The lowest optical vibration's kinetic energy is 60% Cl and 26% Zr, and the highest one's 68% O and 32% S.", "By site, the lowest vibration's kinetic energy is 26% Zr, 10% Cl3, 10% Cl2, 10% Cl6 and 10% Cl1.", "The structure's symmetry forbids piezoelectricity.", "The remaining notes are on the crystal's structure and ground state.", "The crystal's relaxation moved far from the starting structure.", "Its cell's b ends 9% longer than in the measured structure from which it began, which is beyond the usual error.", "The crystal lies 14 meV per atom above another structure of this formula, one from the Materials Project in space group P2_1/c too but with its atoms arranged differently."]}, "run_times": {"this_property": ["r²SCAN+rVV10 finite-difference Γ-point phonons with their ground state (36 atoms, 12 k-points): 7.8 min on 16 vCPUs (Intel Xeon).", "r²SCAN DFPT permittivity and Born charges with their ground state (36 atoms, 12 k-points, further k-points of its own for the field's response): 47 s on 16 vCPUs (Intel Xeon).", "Together these used 2.3 vCPU-hours."]}}